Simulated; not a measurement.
{"formula": "Ru2AuAl3", "space_group": "P4/mmm", "property": "relaxed structure and formation energy", "method": {"name": "r²SCAN", "program": "dft", "known_error": "On alloys and other crystals with few anions or none in our tests, it missed measured formation enthalpies by 0.05 eV per atom and volumes by 1.5% on average. Its competing phases and elements may have used any of our builds. Put on one zero, their energies agreed within 0.13 meV per atom in nine of ten, but about one magnetic run in fifty ended in another state."}, "notes": ["A learned potential took the relaxation's first steps, and DFT finished it. No distortion of lower symmetry was looked for, except any that an order of spins or orbitals brings, so the crystal may be unstable against one.", "The values with spin–orbit coupling rest on a further run, with no atom moved. All the others leave it out.", "The hull is built from a list of measured and predicted phases of these elements, in the same method. Most of those were relaxed by a learned potential and then loosely by DFT, which in a few left the potential's cell as it was.", "In our tests the cohesive energies of 22 transition metals missed by 0.4 eV per atom on average, and a compound carries its elements' errors in proportion.", "The states at the Fermi level are averaged over about 0.1 eV.", "A label such as Al1 counts that element's sites, in the structure's order.", "The formation energy is relative to hcp Ru, fcc Au and fcc Al."], "structure": {"cell": {"a": 3.076, "c": 8.894}, "sites": [["Ru", "2g", 0, 0, 0.3323], ["Au", "1a", 0, 0, 0], ["Al", "1d", 0.5, 0.5, 0.5], ["Al", "2h", 0.5, 0.5, 0.1904]], "relaxed_in": "r²SCAN", "before_relaxation": {"source": "a calculated one from the Alexandria database", "space_group": "P4/mmm", "cell": {"a": 3.108, "c": 8.926}, "sites": [["Ru", "2g", 0, 0, 0.3322], ["Au", "1a", 0, 0, 0], ["Al", "1d", 0.5, 0.5, 0.5], ["Al", "2h", 0.5, 0.5, 0.1907]]}}, "values": {"formation_energy_eV_per_atom": -0.694, "energy_above_hull_meV_per_atom": 10, "cohesive_energy_eV_per_atom": 5.16, "band_gap_eV": 0.0, "states_at_fermi_level_per_eV_per_atom": 0.21, "unenhanced_sommerfeld_coefficient_mJ_per_K2_per_mol_of_atoms": 0.49, "density_g_per_cm3": 9.47, "volume_Å3_per_atom": 14.03, "magnetic_order": "none", "formation_energy_with_spin_orbit_eV_per_atom": -0.701, "band_gap_with_spin_orbit_eV": 0.0, "states_at_fermi_level_with_spin_orbit_per_eV_per_atom": 0.21, "dimensions_of_bonding": 3, "is_polar": false, "nearest_neighbours_Å": {"Ru–Al": 2.52, "Au–Al": 2.76}, "neighbours": {"Ru": "8 Al (4 at 2.52 and 4 at 2.64 Å), 1 Au at 2.96 Å and 5 Ru (1 at 2.98 and 4 at 3.08 Å)", "Au": "8 Al at 2.76 Å, 2 Ru at 2.96 Å and 4 Au at 3.08 Å", "Al1": "8 Ru at 2.64 Å and 6 Al (2 at 2.75 and 4 at 3.08 Å)", "Al2": "4 Ru at 2.52 Å, 1 Al at 2.75 Å and 4 Au at 2.76 Å"}, "lowest_mixture_of_other_formulas": [{"formula": "Ru3AuAl4", "space_group": "Pmmm", "share_of_atoms": 0.815, "formation_energy_eV_per_atom": -0.725, "structure_is_from": "Alexandria"}, {"formula": "Au7Al4", "space_group": "P2_1/m", "share_of_atoms": 0.102, "formation_energy_eV_per_atom": -0.349, "structure_is_from": "our own calculations"}, {"formula": "RuAl2", "space_group": "Fddd", "share_of_atoms": 0.083, "formation_energy_eV_per_atom": -0.769, "structure_is_from": "the Materials Project"}], "energy_above_that_mixture_meV_per_atom": -4}, "notes_on_the_results": {"notes": ["The crystal lies 10 meV per atom above another structure of this formula, one built by analogy with a form of Ru₂CuAl₃, in space group Cmmm. That structure has a formation energy of −0.703 eV per atom and 13.9 Å³ per atom, and is listed with 6 atoms in its primitive cell. On its own mesh of k-points, that structure's gap is zero in r²SCAN.", "The relaxed crystal is itself among the listed phases, one from Alexandria.", "No lower state came from starting with parallel spins."]}, "run_times": {"relaxation_and_ground_state": ["The learned potential PET-MAD, first guess at the structure, which DFT may not use (6 atoms): 12 s on 4 vCPUs (AMD EPYC).", "r²SCAN single point, 5 runs (6 atoms): from 6 s (384 k-points, light settings) to 9 s (1,014 k-points) on 4 vCPUs (AMD EPYC), summing to 36 s.", "r²SCAN relaxation (6 atoms, 432 k-points, 5 steps): 11 s on 4 vCPUs (AMD EPYC).", "r²SCAN relaxation (6 atoms, 1,014 k-points, 5 steps): 8 s on 16 vCPUs (AMD EPYC).", "r²SCAN single point with band energies (6 atoms, 486 k-points, bands at 234 k-points): 11 s on 4 vCPUs (AMD EPYC).", "r²SCAN single point with density of states (6 atoms, 200 k-points, 1,600-point k-mesh for the density of states): 13 s on 4 vCPUs (AMD EPYC).", "r²SCAN+SOC single point with density of states (6 atoms, 200 k-points, 1,600-point k-mesh for the density of states): 9 s on 16 vCPUs (AMD EPYC).", "Together these used 10 vCPU-minutes."]}}